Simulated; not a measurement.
{"formula": "Mn2Pd2Au", "space_group": "C2/m", "property": "orbital make-up of the electronic states", "method": {"name": "r²SCAN, with Löwdin's projections of the states", "program": "our DFT code", "known_error": "In our tests on 61 crystals, our DFT code and VASP agreed within 0.05 eV on a centre and 1 point on a share nine times in ten, but another choice of orbitals often changes a share by 10 to 60% of itself, and typically moves a centre by 0.1 eV, or by 0.3 for an early metal's d and 0.7 for a metal's p."}, "notes": ["Our DFT code projects the states on free atoms' orbitals, made orthogonal by Löwdin's method, and our own script averages over energy, so counts and shares are approximate.", "A shell's centre is the mean energy of the middle 80% of its filled states, over all its element's atoms, and its marks are the means around their 10% and 90% points. Its count includes its share of the bonds, so a formally empty shell has one too.", "Energies are from the Fermi level, and states are counted down to −12 eV. A shell may have gaps between its marks, so its centre is a mean and needn't be a level. Weight in a distant band can pull a mark far out, and the centre too.", "Densities of states are of both spins, and are converged to about 5%, except beside narrow peaks and in dips. Those at the Fermi level are averaged over about 0.1 eV, so beside a steep edge they take in its tail.", "These states are calculated without spin–orbit coupling, which would split Au 5d.", "The remaining notes are on the crystal's structure and ground state.", "r²SCAN can give a metal moments that are too large, or that the real one lacks, and can choose the wrong order.", "r²SCAN's large moments on Mn made several metals' volumes over 5% too large in our tests."], "caution": "Some of these results are doubtful; see the notes after them.", "values": {"filled_shells": {"Mn 3d": {"electrons_per_atom": 5.4, "centre_eV": -3.42, "lower_mark_eV": -5.2, "upper_mark_eV": -1.6}, "Pd 4d": {"electrons_per_atom": 9.4, "centre_eV": -2.96, "lower_mark_eV": -5.2, "upper_mark_eV": -1.4}, "Au 5d": {"electrons_per_atom": 9.7, "centre_eV": -5.05, "lower_mark_eV": -6.1, "upper_mark_eV": -2.5}}, "states_at_the_fermi_level_per_eV_per_atom": 0.31, "mean_states_per_eV_per_atom_in_ranges_from_the_fermi_level": {"−1.5 to 0 eV": 0.61, "−0.3 to 0 eV": 0.32, "0 to 0.3 eV": 0.32, "0 to 1.5 eV": 0.54}, "shares_at_the_fermi_level_percent": {"Mn 3d": 29, "Pd 4d": 17, "Au 5d": 4, "the rest": 50}, "states_at_the_fermi_level_per_eV_per_atom_of_its_element": {"Mn 3d": 0.23, "Pd 4d": 0.14, "Au 5d": 0.056}}, "structure": {"cell": {"a": 8.713, "b": 3.91, "c": 6.124, "beta": 132.63}, "sites": [["Mn", "4i", 0.4095, 0, 0.2108], ["Pd", "4i", 0.2005, 0, 0.612], ["Au", "2a", 0, 0, 0]], "relaxed_in": "r²SCAN", "starting_structure": "a calculated one from the Alexandria database"}, "ground_state": {"method": "r²SCAN", "program": "our DFT code", "energy_above_hull_meV_per_atom": 50, "magnetic_order": "antiferromagnetic"}, "notes_on_the_results": {"notes": ["Within 1.5 eV of the Fermi level the density of states, per eV and atom and averaged over about 0.1 eV, is highest (1.39) at −1.40 eV. Within 1.5 eV of the Fermi level it is lowest (0.31) at +0.05 eV.", "The rest of the states lies in shells that aren't named, such as most elements' outer s, or in no orbital, as between the atoms. At the Fermi level it is so large that the named shells are a poor description. Most metals' empty p shells aren't projected on, so their neighbours' counts and shares take in part of that weight."]}, "run_times": {"this_property": ["Our DFT code, r²SCAN single point with density of states (10 atoms, 400 k-points, 2,592-point k-mesh for the density of states, spin-polarised): 71 s on 16 vCPUs (AMD EPYC)."]}}